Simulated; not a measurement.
{"formula": "Ba3MgGe2", "space_group": "Ibam", "property": "orbital make-up of the electronic states", "method": {"name": "r²SCAN, with Löwdin's projections of the states", "program": "our DFT code", "known_error": "In our tests on 61 crystals, our DFT code and VASP agreed within 0.05 eV on a centre and 1 point on a share nine times in ten, but another choice of orbitals often changes a share by 10 to 60% of itself, and typically moves a centre by 0.1 eV, or by 0.3 for an early metal's d and 0.7 for a metal's p."}, "notes": ["Our DFT code projects the states on free atoms' orbitals, made orthogonal by Löwdin's method, and our own script averages over energy, so counts and shares are approximate.", "A shell's centre is the mean energy of the middle 80% of its filled states, over all its element's atoms, and its marks are the means around their 10% and 90% points. Its count includes its share of the bonds, so a formally empty shell has one too.", "Energies are from the valence-band top, and states are counted down to −17 eV. A shell may have gaps between its marks, so its centre is a mean and needn't be a level. Weight in a distant band can pull a mark far out, and the centre too.", "The shares of the highest filled and the lowest empty state are means over any states that are degenerate with them. Those within 0.3 eV can differ, since a flatter band nearby can outweigh that state.", "The rest of the states lies in shells that aren't named, such as most elements' outer s, or in no orbital, as between the atoms. Most metals' empty p shells aren't projected on, so their neighbours' counts and shares take in part of that weight.", "The empty d shell of Ba is projected on for the shares, and not for the counts.", "The d shell of Ba is wide enough to take in part of the neighbours' states, so its weight in the filled states can be too high.", "These states are calculated without spin–orbit coupling, which would split Ba 5p."], "caution": "The crystal's structure or ground state is in some doubt; see the notes after the results.", "structure": {"cell": {"a": 7.838, "b": 15.394, "c": 7.002}, "sites": [["Ba", "4a", 0, 0, 0.25], ["Ba", "8j", 0.1869, 0.3193, 0], ["Mg", "4b", 0.5, 0, 0.25], ["Ge", "8j", 0.2081, 0.6077, 0]], "relaxed_in": "r²SCAN", "starting_structure": "a calculated one from the Alexandria database"}, "values": {"filled_shells": {"Ba 5p": {"electrons_per_atom": 6.0, "centre_eV": -14.0, "lower_mark_eV": -14.4, "upper_mark_eV": -13.6}, "Ge 4s": {"electrons_per_atom": 1.7, "centre_eV": -7.34, "lower_mark_eV": -7.7, "upper_mark_eV": -6.2}, "Ge 4p": {"electrons_per_atom": 4.4, "centre_eV": -1.1, "lower_mark_eV": -2.7, "upper_mark_eV": -0.4}}, "shares_within_0.3_eV_of_the_valence_band_top_percent": {"Ge 4p": 64, "Ba 5d": 29, "the rest": 6}, "shares_within_0.3_eV_of_the_conduction_band_bottom_percent": {"Ba 5d": 86, "Ge 4p": 6, "the rest": 7}, "shares_of_the_highest_filled_state_percent": {"Ge 4p": 67, "Ba 5d": 30, "the rest": 4}, "shares_of_the_lowest_empty_state_percent": {"Ba 5d": 93, "the rest": 7}}, "ground_state": {"method": "r²SCAN", "program": "our DFT code", "energy_above_hull_meV_per_atom": 74, "magnetic_order": "none"}, "notes_on_the_results": {"notes": ["The highest energy at which Ba 5p holds most of the states is −13.09 eV, and the next band begins 4.95 eV above that.", "The remaining notes are on the crystal's structure and ground state.", "In r²SCAN, a gap as narrow as this crystal's is often half the real one, or less."]}, "run_times": {"this_property": ["Our DFT code, r²SCAN single point with density of states, 2 runs (12 atoms, 5×5×5 k-mesh, 9×9×9 k-mesh for the density of states): 31 to 32 s each on 16 vCPUs (AMD EPYC).", "Of these, the runs added for the analysis of the shells (methods run: r²SCAN) used 8.3 vCPU-minutes.", "Of these, the runs added for the analysis of the band edges (methods run: r²SCAN) used 8.5 vCPU-minutes.", "A calculation may also rest on runs that weren't added for it."]}}